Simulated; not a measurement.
{"formula": "CsNbCl6", "space_group": "C2/c", "property": "orbital make-up of the electronic states", "method": {"name": "r²SCAN+rVV10, with Löwdin's projections of the states", "program": "our DFT code", "known_error": "In our tests on 61 crystals, our DFT code and VASP agreed within 0.05 eV on a centre and 1 point on a share nine times in ten, but another choice of orbitals often changes a share by 10 to 60% of itself, and typically moves a centre by 0.1 eV, or by 0.3 for an early metal's d and 0.7 for a metal's p."}, "notes": ["Our DFT code projects the states on free atoms' orbitals, made orthogonal by Löwdin's method, and our own script averages over energy, so counts and shares are approximate.", "A shell's centre is the mean energy of the middle 80% of its filled states, over all its element's atoms, and its marks are the means around their 10% and 90% points. Its count includes its share of the bonds, so a formally empty shell has one too.", "Energies are from the valence-band top, and states are counted down to −17 eV. A shell may have gaps between its marks, so its centre is a mean and needn't be a level. Weight in a distant band can pull a mark far out, and the centre too.", "The shares of the highest filled and the lowest empty state are means over any states that are degenerate with them. Those within 0.3 eV can differ, since a flatter band nearby can outweigh that state.", "The rest of the states lies in shells that aren't named, such as most elements' outer s, or in no orbital, as between the atoms. Most metals' empty p shells aren't projected on, so their neighbours' counts and shares take in part of that weight.", "The empty d shell of Cs isn't projected on, so the other atoms' shares take in part of that weight.", "These states are calculated without spin–orbit coupling, which would split Cs 5p.", "The remaining notes are on the crystal's structure and ground state.", "The gap of a halide in r²SCAN+rVV10 is typically 25 to 35% too narrow, by our tests."], "structure": {"cell": {"a": 12.072, "b": 6.224, "c": 12.191, "beta": 101.36}, "sites": [["Cs", "4e", 0, 0.1054, 0.25], ["Nb", "4c", 0.25, 0.25, 0], ["Cl", "8f", 0.0794, 0.3947, 0.8971], ["Cl", "8f", 0.1508, 0.0597, 0.538], ["Cl", "8f", 0.2147, 0.4159, 0.1645]], "relaxed_in": "r²SCAN+rVV10", "starting_structure": "a calculated one from the Materials Project"}, "values": {"filled_shells": {"Cs 5p": {"electrons_per_atom": 6.0, "centre_eV": -5.73, "lower_mark_eV": -5.8, "upper_mark_eV": -5.2}, "Nb 4d": {"electrons_per_atom": 3.4, "centre_eV": null, "lower_mark_eV": null, "upper_mark_eV": -2.2}, "Cl 3p": {"electrons_per_atom": 5.4, "centre_eV": -1.43, "lower_mark_eV": -3.2, "upper_mark_eV": -0.2}}, "shares_within_0.3_eV_of_the_valence_band_top_percent": {"Cl 3p": 99, "the rest": 1}, "shares_within_0.3_eV_of_the_conduction_band_bottom_percent": {"Nb 4d": 67, "Cl 3p": 28, "the rest": 4}, "shares_of_the_highest_filled_state_percent": {"Cl 3p": 99}, "shares_of_the_lowest_empty_state_percent": {"Nb 4d": 70, "Cl 3p": 22, "the rest": 8}}, "ground_state": {"method": "r²SCAN+rVV10", "program": "our DFT code", "energy_above_hull_meV_per_atom": 0, "magnetic_order": "none"}, "notes_on_the_results": {"notes": ["Part of Nb 4d lies far down, among the s bands, which pull its lower mark down to −11.1 eV, and can pull its centre too, which comes out at −3.40 eV, so neither is given as a value.", "The highest energy at which Cs 5p holds most of the states is −5.64 eV, and the next band begins 2.10 eV above that."]}, "run_times": {"this_property": ["Our DFT code, r²SCAN+rVV10 single point with density of states (16 atoms, 75 k-points, 500-point k-mesh for the density of states): 42 s on 16 vCPUs (AMD EPYC)."]}}